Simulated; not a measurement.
{"series": "The ions of MH(NH2)3, in the gas", "what_changes": "the central atom, M", "about": "These values are gathered from the members' own records, and the series may have further members that aren't given here. A pair of members is compared in the methods that have both. The methods disagree on it if two put it in opposite orders, each by more than any stated margin, and it's otherwise too close to tell if one is within that margin. Signs are counted likewise. A percentage is null where the mean size is within the margin. Agreement between methods doesn't show that they're right.", "quantities": [{"quantity": "the vertical ionisation energy, in eV", "methods_and_checks": ["Single points in PySCF, in a triple-zeta basis with diffuse functions (quadruple zeta for CCSD(T)), on ωB97X-D3(BJ) structures, with a shared spin–orbit shift and, unless the value is vertical, zero-point energy. A member may never have been made. The check that follows covers only the members that are marked as within it. On 58 measured vertical ionisation energies of main-group molecules (all closed-shell, and mostly halides, hydrides and organics), ωB97M-V is off by a mean of 0.14 eV (1.3%), which passes the limit of 3% that was set beforehand, as do its trends."], "members": [{"member": "SiH(NH2)3", "ωB97M-V": 9.36, "PBE0-D3(BJ)": 8.99, "r²SCAN-D4": 8.73, "B2GP-PLYP-D3(BJ)": 9.26, "CCSD(T)": 9.41}, {"member": "GeH(NH2)3", "ωB97M-V": 9.28, "PBE0-D3(BJ)": 8.92, "r²SCAN-D4": 8.65, "B2GP-PLYP-D3(BJ)": 9.17, "CCSD(T)": 9.28}, {"member": "SnH(NH2)3", "ωB97M-V": 9.17, "PBE0-D3(BJ)": 8.78, "r²SCAN-D4": 8.5, "B2GP-PLYP-D3(BJ)": 9.04, "CCSD(T)": 9.15}], "agreement": {"margin": 0.05, "all methods": {"on_each_member's_sign": {"agree": 3, "disagree": 0}, "on_each_pair's_order": {"agree": 3, "disagree": 0}}, "PBE0-D3(BJ) against ωB97M-V": {"on_each_member's_sign": {"agree": 3, "disagree": 0}, "on_each_pair's_order": {"agree": 3, "disagree": 0}, "mean_difference": -0.373, "mean_absolute_difference_as_percent_of_the_mean_size": 4.0, "mean_absolute_difference_in_changes_between_members_as_percent_of_their_mean_size": 15.8}, "r²SCAN-D4 against ωB97M-V": {"on_each_member's_sign": {"agree": 3, "disagree": 0}, "on_each_pair's_order": {"agree": 3, "disagree": 0}, "mean_difference": -0.643, "mean_absolute_difference_as_percent_of_the_mean_size": 6.9, "mean_absolute_difference_in_changes_between_members_as_percent_of_their_mean_size": 21.1}, "B2GP-PLYP-D3(BJ) against ωB97M-V": {"on_each_member's_sign": {"agree": 3, "disagree": 0}, "on_each_pair's_order": {"agree": 3, "disagree": 0}, "mean_difference": -0.113, "mean_absolute_difference_as_percent_of_the_mean_size": 1.2, "mean_absolute_difference_in_changes_between_members_as_percent_of_their_mean_size": 15.8}, "CCSD(T) against ωB97M-V": {"on_each_member's_sign": {"agree": 3, "disagree": 0}, "on_each_pair's_order": {"agree": 3, "disagree": 0}, "mean_difference": 0.01, "mean_absolute_difference_as_percent_of_the_mean_size": 0.3, "mean_absolute_difference_in_changes_between_members_as_percent_of_their_mean_size": 36.8}}}, {"quantity": "the adiabatic ionisation energy, in eV", "methods_and_checks": ["Single points in PySCF, in a triple-zeta basis with diffuse functions (quadruple zeta for CCSD(T)), on ωB97X-D3(BJ) structures, with a shared spin–orbit shift and, unless the value is vertical, zero-point energy. A member may never have been made. Each ion has the lowest form that any start reached. Other isomers weren't searched for, and may lie lower. The check that follows covers only the members that are marked as within it. On 34 measured adiabatic ionisation energies of main-group molecules (mostly small hydrides, halides and alkyls, and none of Ga, In, Sn or Zn), ωB97M-V is off by a mean of 0.16 eV (1.6%), which passes the limit of 3% that was set beforehand, as do its trends."], "members": [{"member": "SiH(NH2)3", "ωB97M-V": 8.75, "PBE0-D3(BJ)": 8.49, "r²SCAN-D4": 8.33, "B2GP-PLYP-D3(BJ)": 8.7, "CCSD(T)": 8.86}, {"member": "GeH(NH2)3", "ωB97M-V": 8.61, "PBE0-D3(BJ)": 8.37, "r²SCAN-D4": 8.23, "B2GP-PLYP-D3(BJ)": 8.56, "CCSD(T)": 8.71}, {"member": "SnH(NH2)3", "ωB97M-V": 8.45, "PBE0-D3(BJ)": 8.32, "r²SCAN-D4": 8.26, "B2GP-PLYP-D3(BJ)": 8.41, "CCSD(T)": 8.51}], "agreement": {"margin": 0.05, "all methods": {"on_each_member's_sign": {"agree": 3, "disagree": 0}, "on_each_pair's_order": {"agree": 2, "disagree": 0, "too_close_to_tell": 1}}, "PBE0-D3(BJ) against ωB97M-V": {"on_each_member's_sign": {"agree": 3, "disagree": 0}, "on_each_pair's_order": {"agree": 2, "disagree": 0, "too_close_to_tell": 1}, "mean_difference": -0.21, "mean_absolute_difference_as_percent_of_the_mean_size": 2.4, "mean_absolute_difference_in_changes_between_members_as_percent_of_their_mean_size": 43.3}, "r²SCAN-D4 against ωB97M-V": {"on_each_member's_sign": {"agree": 3, "disagree": 0}, "on_each_pair's_order": {"agree": 2, "disagree": 0, "too_close_to_tell": 1}, "mean_difference": -0.33, "mean_absolute_difference_as_percent_of_the_mean_size": 3.8, "mean_absolute_difference_in_changes_between_members_as_percent_of_their_mean_size": 76.7}, "B2GP-PLYP-D3(BJ) against ωB97M-V": {"on_each_member's_sign": {"agree": 3, "disagree": 0}, "on_each_pair's_order": {"agree": 3, "disagree": 0}, "mean_difference": -0.0467, "mean_absolute_difference_as_percent_of_the_mean_size": 0.5, "mean_absolute_difference_in_changes_between_members_as_percent_of_their_mean_size": 3.3}, "CCSD(T) against ωB97M-V": {"on_each_member's_sign": {"agree": 3, "disagree": 0}, "on_each_pair's_order": {"agree": 3, "disagree": 0}, "mean_difference": 0.09, "mean_absolute_difference_as_percent_of_the_mean_size": 1.0, "mean_absolute_difference_in_changes_between_members_as_percent_of_their_mean_size": 16.7}}}, {"quantity": "the peak of the total cross section for ionisation by electrons, in Å²", "methods_and_checks": ["The binary-encounter-Bethe (BEB) model, on PySCF's Hartree–Fock orbitals with its threshold moved to DFT's ionisation energy, or on G₀W₀'s levels from ωB97X-D3(BJ). Both have core potentials beyond Ne. On 13 measured peak cross sections of main-group molecules (etchants, CO2 and halides of Si, Ga, Ge and Sn), BEB on Hartree–Fock's levels is off by a mean of 1.54 Å² (20.6%), and it misses the limits that were set beforehand (20% in values, 50% in their differences, and 85% of those with the right sign). On those 13, BEB on G₀W₀'s levels is off by 22.7%, and misses the limits too. On 7 more (alcohols, oxides of nitrogen and C2H2), which are too few to judge, the two are off by 12.5% and 20.6%, or 16.1% and 19.5% with a rough value for SiMe4."], "members": [{"member": "SiH(NH2)3", "BEB on Hartree–Fock's levels": 10.9, "BEB on G₀W₀'s levels": 12.1}, {"member": "GeH(NH2)3", "BEB on Hartree–Fock's levels": 11.1, "BEB on G₀W₀'s levels": 12.3}, {"member": "SnH(NH2)3", "BEB on Hartree–Fock's levels": 11.7, "BEB on G₀W₀'s levels": 12.9}], "agreement": {"BEB on G₀W₀'s levels against BEB on Hartree–Fock's levels": {"on_each_member's_sign": {"agree": 3, "disagree": 0}, "on_each_pair's_order": {"agree": 3, "disagree": 0}, "mean_difference": 1.2, "mean_absolute_difference_as_percent_of_the_mean_size": 10.7, "mean_absolute_difference_in_changes_between_members_as_percent_of_their_mean_size": 0.0}}}, {"quantity": "the mean static electronic polarisability, in Å³", "methods_and_checks": ["ωB97M-V without its VV10 term, in PySCF, with all electrons in x2c-TZVPPall and diffuse functions. The polarisability is the electronic part alone, from the dipole in small static fields. The check that follows covers only the members that are marked as within it. On 16 measured polarisabilities (of hydrides, halides, three metallocenes and OsO4), ωB97M-V is off by a mean of 0.31 Å³ (3.6%), which passes the limit of 6% that was set beforehand, as do its trends."], "members": [{"member": "SiH(NH2)3", "ωB97M-V": 8.01}, {"member": "GeH(NH2)3", "ωB97M-V": 8.79}, {"member": "SnH(NH2)3", "ωB97M-V": 10.1}]}]}